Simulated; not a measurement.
{"material": "amorphous SiO₂/largely crystalline HfO₂ with an oxide layer of 50% Ac and 50% Sn", "family": "dipole layers between amorphous silica and largely crystalline hafnia", "design": {"dopant": "Ac", "codopant": "Sn", "share": 50}, "added_cations_1e14_per_cm2": {"Ac": 3.63, "Sn": 3.63}, "method": "Learned potentials made this structure. NEP89 quenched the two films, and PET-MAD relaxed them, and then, with every mass set to 25 u, melted the middle of the stack at 5000 K, held it at 3200 K for 4.5 ps, cooled it to 1400 K in 9 ps and then to 100 K, and relaxed it. r²SCAN at 500 eV (PAW, Γ point, dipole correction) then relaxed it for up to 12 steps, towards 0.12 eV/Å. Atoms tagged 0 stayed where the potentials put them, and those tagged 2 moved as one body. The undoped stacks' and crystalline oxides' values were calculated beforehand in the DFT code, with the same PAW files. A threshold shift is the vacuum step of a blank, which is the same stack with a layer of HfO₂, less this stack's.", "check_against_measurements": "This method missed its check: for six elements, differences between mean shifts were 0.32 V off, where 0.25 was allowed and predicting no change gives 0.44. That supports a large change's direction, and not its size. The other quantities are unchecked. No measured shift was compared for Ac. No measured shift was compared for Sn.", "limits": "There is no silicon channel, gate metal or fixed charge, and the layer was put at the interface by hand. The potentials have no explicit long-range electrostatics. PET-MAD's energies favour large dipoles more than r²SCAN's do, so it probably exaggerates differences between layers. The slab's free faces can set its gap. The melt's height is fixed by an assumed volume for each oxide, which the added thickness mostly repeats.", "note": "This is one small glass. Its step scatters from glass to glass by 0.6 to 1.2 V, depending on the layer, so only the mean of many is a prediction. A state's shares are as the DFT code divides it among the atoms, and another division would give other shares.", "zero_of_the_shifts": "The blank only adds HfO₂ to HfO₂, which should shift nothing, yet its vacuum step lies 0.26 ± 0.05 V from that of the stack with no layer, for an unknown cause. So the zero of these shifts is unsure by about that much, and those from the blank were mostly more negative than the measured ones.", "threshold_shift_of_all_cells_V": {"mean": -0.503, "standard_error": 0.077, "cells": 111, "mean_from_the_stack_with_no_layer": -0.244}, "r2SCAN": {"vacuum_step_hafnia_less_silica_eV": -1.142, "slab_gap_eV": 2.549, "highest_filled_state_shares": {"Si": 0.0, "O": 0.96, "Hf": 0.02, "Sn": 0.0, "Ac": 0.01}, "lowest_empty_state_shares": {"Si": 0.0, "O": 0.54, "Hf": 0.08, "Sn": 0.38, "Ac": 0.0}, "threshold_shift_V": -0.459, "largest_force_left_eV_per_angstrom": 0.298, "dopants": {"Ac": {"effective_coordination_number": 6.34, "oxygen_bond_angstrom": 2.559, "share_of_its_oxygens_on_Si": 0.33, "share_of_its_oxygens_on_Hf": 0.78}, "Sn": {"effective_coordination_number": 4.44, "oxygen_bond_angstrom": 1.992, "share_of_its_oxygens_on_Si": 0.18, "share_of_its_oxygens_on_Hf": 0.76}}, "Si_O_Si_bridges": 41, "oxygens_on_one_Si": 14, "O_O_bonds": 0}, "structure_from_the_learned_potentials": {"cell_angstrom": [10.5, 10.5, 29.0], "elements": "Si Si Si Si O Si O O O O O O O O Si O Si O O O O Si Si O Si O Si Si O Si O Si O O Si O O Si Si O Si O O O Si O Si O O O O O O O O Si O O O Si O O O O O O Si O O O Si O O O O Hf Hf Hf O O Hf O Hf O Hf O O Hf O O Hf Hf O O Hf Hf O O Hf Hf O O O O Hf O O Hf O Hf O O Hf O O O O O O O Hf O O O O Hf Hf O O O O O Hf Hf O O O O O O O O Hf Hf O Sn Ac O O O O Ac Sn O Ac O Ac O O Sn O O Sn O O O", "tags": "1011010101001010100110011001000000101001000111001101111100101101010111101222222221111221111221211111112211122121212122121112112122111222121222221111111111111111111111", "positions_angstrom": [[4.346, 1.216, 10.77], [0.029, 0.477, 6.01], [1.967, 4.989, 10.578], [1.435, 1.09, 9.696], [0.359, 4.674, 5.371], [9.388, 2.575, 10.844], [9.82, 3.483, 7.393], [9.367, 9.106, 11.874], [0.684, 6.24, 7.581], [6.976, 9.963, 12.086], [0.181, 1.954, 5.359], [3.672, 9.9, 7.662], [10.15, 7.462, 9.889], [10.15, 7.222, 5.382], [4.447, 3.864, 9.301], [7.643, 7.976, 5.46], [10.314, 6.122, 8.945], [6.54, 6.491, 7.258], [8.519, 3.264, 5.09], [5.047, 0.102, 9.766], [9.954, 6.566, 12.457], [5.299, 6.483, 8.27], [2.772, 0.63, 7.061], [3.64, 7.464, 12.471], [8.323, 10.197, 11.214], [7.267, 3.893, 7.312], [9.726, 9.904, 8.531], [2.741, 7.787, 11.169], [4.418, 3.445, 7.762], [9.18, 8.419, 5.887], [9.658, 9.838, 5.211], [4.358, 3.107, 6.191], [4.987, 6.878, 5.179], [2.139, 1.494, 8.289], [1.148, 8.204, 16.291], [1.559, 10.446, 6.219], [3.182, 8.946, 10.167], [0.732, 6.16, 5.951], [6.57, 6.749, 5.67], [5.228, 7.999, 8.917], [3.713, 6.039, 5.842], [9.44, 8.628, 7.506], [3.912, 6.239, 7.446], [4.963, 2.653, 10.248], [4.31, 9.343, 9.065], [3.344, 0.27, 17.443], [8.556, 4.02, 8.267], [9.779, 0.637, 7.455], [1.952, 4.736, 12.144], [3.3, 5.263, 15.619], [2.232, 6.563, 5.449], [0.35, 2.154, 10.275], [5.322, 5.268, 9.376], [5.374, 8.389, 17.648], [8.459, 3.173, 9.642], [4.662, 0.772, 16.655], [7.074, 5.351, 5.019], [8.817, 5.601, 8.59], [9.437, 3.623, 12.084], [9.993, 3.36, 5.782], [6.922, 6.068, 12.182], [2.705, 1.075, 10.703], [3.708, 4.437, 5.494], [0.598, 10.167, 9.427], [3.584, 1.677, 6.102], [0.475, 4.999, 9.912], [7.146, 3.866, 5.688], [2.902, 4.019, 9.724], [2.542, 6.486, 10.249], [8.471, 9.96, 9.591], [10.266, 7.83, 11.472], [5.812, 2.971, 5.458], [5.909, 0.706, 17.704], [0.755, 6.657, 23.928], [7.758, 6.656, 23.921], [4.258, 0.038, 22.45], [6.007, 2.702, 23.551], [7.757, 0.04, 22.452], [6.007, 4.173, 22.158], [9.51, 6.701, 21.965], [9.506, 2.702, 23.557], [1.713, 2.236, 16.86], [9.643, 5.323, 16.403], [4.059, 5.105, 20.417], [6.211, 1.014, 13.671], [6.008, 6.7, 21.965], [9.508, 4.173, 22.167], [4.028, 6.834, 16.923], [7.919, 0.712, 14.682], [0.963, 4.968, 20.421], [5.983, 1.295, 19.576], [7.758, 5.287, 22.448], [7.753, 3.85, 23.978], [9.827, 5.219, 18.479], [0.758, 5.289, 22.453], [8.396, 6.575, 19.3], [0.517, 4.231, 15.414], [1.334, 2.22, 19.534], [10.403, 2.308, 16.052], [2.61, 3.569, 20.146], [4.883, 4.875, 17.638], [4.514, 2.422, 16.316], [2.504, 1.453, 21.968], [2.506, 9.426, 22.167], [1.532, 0.612, 18.294], [2.215, 4.542, 18.356], [8.49, 9.349, 17.106], [0.755, 0.04, 22.454], [6.009, 1.45, 21.968], [5.721, 4.561, 19.514], [2.504, 6.704, 21.97], [2.912, 7.209, 18.542], [4.257, 5.288, 22.449], [4.75, 10.103, 20.139], [4.259, 6.654, 23.923], [8.828, 3.472, 16.739], [9.506, 9.424, 22.162], [4.258, 3.847, 23.976], [0.697, 6.702, 16.89], [6.008, 9.422, 22.161], [9.208, 9.852, 15.226], [6.163, 6.544, 19.271], [0.059, 0.787, 14.906], [0.757, 1.407, 23.928], [6.926, 2.991, 18.976], [9.31, 9.73, 19.038], [2.507, 2.702, 23.554], [6.322, 2.92, 13.898], [7.756, 9.098, 23.978], [0.754, 9.1, 23.979], [10.001, 1.118, 17.797], [7.714, 8.469, 14.684], [1.157, 6.361, 18.965], [2.506, 7.952, 23.555], [4.258, 9.097, 23.977], [0.757, 3.85, 23.981], [0.83, 9.38, 17.338], [7.757, 1.407, 23.927], [7.774, 4.98, 20.337], [4.256, 1.405, 23.922], [2.507, 4.174, 22.164], [9.507, 1.453, 21.971], [6.008, 7.95, 23.551], [9.506, 7.951, 23.551], [0.516, 10.294, 19.94], [3.085, 3.707, 16.809], [5.933, 7.887, 13.07], [5.608, 6.873, 15.502], [7.991, 6.474, 17.256], [10.104, 7.728, 19.288], [8.436, 5.308, 14.722], [1.752, 6.167, 13.895], [8.522, 5.198, 12.739], [8.697, 1.25, 11.482], [6.526, 3.998, 15.853], [4.41, 2.673, 19.641], [9.376, 2.928, 19.683], [0.185, 8.316, 14.988], [7.91, 0.526, 20.016], [5.671, 8.399, 19.735], [1.305, 8.153, 11.88], [5.129, 0.176, 15.202], [6.984, 8.039, 16.48], [4.757, 0.962, 12.284], [7.697, 8.497, 19.683], [2.691, 7.935, 15.815]]}, "structure_after_r2SCAN": {"cell_angstrom": [10.5, 10.5, 29.0], "elements": "Si Si Si Si O Si O O O O O O O O Si O Si O O O O Si Si O Si O Si Si O Si O Si O O Si O O Si Si O Si O O O Si O Si O O O O O O O O Si O O O Si O O O O O O Si O O O Si O O O O Hf Hf Hf O O Hf O Hf O Hf O O Hf O O Hf Hf O O Hf Hf O O Hf Hf O O O O Hf O O Hf O Hf O O Hf O O O O O O O Hf O O O O Hf Hf O O O O O Hf Hf O O O O O O O O Hf Hf O Sn Ac O O O O Ac Sn O Ac O Ac O O Sn O O Sn O O O", "tags": "1011010101001010100110011001000000101001000111001101111100101101010111101222222221111221111221211111112211122121212122121112112122111222121222221111111111111111111111", "positions_angstrom": [[4.37, 1.236, 10.744], [0.029, 0.477, 6.01], [1.956, 5.004, 10.516], [1.452, 1.065, 9.695], [0.359, 4.674, 5.371], [9.401, 2.556, 10.825], [9.82, 3.483, 7.393], [9.484, 9.156, 11.917], [0.684, 6.24, 7.581], [6.99, 9.867, 11.952], [0.181, 1.954, 5.359], [3.672, 9.9, 7.662], [10.167, 7.497, 9.87], [10.15, 7.222, 5.382], [4.428, 3.887, 9.289], [7.643, 7.976, 5.46], [10.307, 6.138, 8.941], [6.54, 6.491, 7.258], [8.519, 3.264, 5.09], [5.078, 0.154, 9.708], [10.113, 6.581, 12.398], [5.299, 6.483, 8.27], [2.772, 0.63, 7.061], [3.749, 7.402, 12.32], [8.369, 10.17, 11.198], [7.267, 3.893, 7.312], [9.726, 9.904, 8.531], [2.797, 7.792, 11.079], [4.418, 3.445, 7.762], [9.18, 8.419, 5.887], [9.658, 9.838, 5.211], [4.358, 3.107, 6.191], [4.987, 6.878, 5.179], [2.139, 1.494, 8.289], [1.635, 8.153, 16.142], [1.559, 10.446, 6.219], [3.228, 8.974, 10.113], [0.732, 6.16, 5.951], [6.57, 6.749, 5.67], [5.263, 8.017, 8.882], [3.713, 6.039, 5.842], [9.44, 8.628, 7.506], [3.912, 6.239, 7.446], [4.939, 2.696, 10.249], [4.361, 9.37, 9.037], [3.88, 0.175, 17.437], [8.556, 4.02, 8.267], [9.779, 0.637, 7.455], [2.021, 4.706, 12.068], [3.774, 5.183, 15.424], [2.232, 6.563, 5.449], [0.348, 2.108, 10.25], [5.313, 5.283, 9.384], [5.906, 8.261, 17.445], [8.464, 3.156, 9.631], [5.038, 0.826, 16.526], [7.074, 5.351, 5.019], [8.817, 5.601, 8.59], [9.536, 3.585, 12.053], [9.993, 3.36, 5.782], [7.097, 5.98, 12.158], [2.726, 1.071, 10.697], [3.708, 4.437, 5.494], [0.614, 10.144, 9.408], [3.584, 1.677, 6.102], [0.444, 5.0, 9.902], [7.146, 3.866, 5.688], [2.868, 4.044, 9.63], [2.499, 6.513, 10.156], [8.495, 9.922, 9.591], [10.37, 7.86, 11.447], [5.812, 2.971, 5.458], [6.382, 0.825, 17.452], [1.295, 6.559, 23.76], [8.298, 6.558, 23.753], [4.798, -0.06, 22.283], [6.547, 2.604, 23.383], [8.297, -0.058, 22.284], [6.547, 4.075, 21.99], [10.049, 6.603, 21.798], [10.046, 2.604, 23.39], [2.091, 1.853, 16.576], [10.119, 5.159, 16.364], [4.582, 5.086, 20.243], [6.415, 1.007, 13.496], [6.548, 6.602, 21.797], [10.048, 4.075, 21.999], [4.51, 6.642, 16.799], [8.096, 0.348, 14.312], [1.554, 4.918, 20.24], [6.532, 1.273, 19.376], [8.298, 5.189, 22.28], [8.293, 3.752, 23.81], [10.354, 5.111, 18.386], [1.298, 5.191, 22.286], [8.957, 6.516, 19.213], [1.146, 3.998, 15.524], [1.91, 2.187, 19.283], [10.703, 2.022, 15.978], [3.186, 3.551, 19.909], [5.557, 4.99, 17.587], [4.736, 2.463, 16.244], [3.044, 1.355, 21.8], [3.046, 9.328, 21.999], [2.071, 0.496, 18.195], [2.794, 4.498, 18.076], [8.998, 9.221, 16.747], [1.295, -0.058, 22.286], [6.549, 1.352, 21.8], [6.282, 4.538, 19.399], [3.043, 6.606, 21.802], [3.434, 7.166, 18.415], [4.797, 5.19, 22.282], [5.325, 10.055, 19.95], [4.799, 6.556, 23.756], [9.284, 3.326, 16.611], [10.046, 9.326, 21.994], [4.798, 3.749, 23.808], [1.166, 6.621, 16.7], [6.548, 9.324, 21.993], [9.513, 9.604, 14.744], [6.8, 6.534, 19.266], [0.22, 0.684, 14.648], [1.297, 1.309, 23.761], [7.46, 2.963, 18.797], [9.858, 9.653, 18.773], [3.047, 2.604, 23.386], [6.711, 2.87, 13.795], [8.296, 9.0, 23.811], [1.294, 9.002, 23.811], [10.434, 0.968, 17.704], [8.142, 8.088, 14.416], [1.697, 6.306, 18.794], [3.046, 7.854, 23.387], [4.798, 8.999, 23.81], [1.297, 3.752, 23.813], [1.322, 9.282, 17.242], [8.297, 1.309, 23.76], [8.342, 4.883, 20.201], [4.796, 1.307, 23.755], [3.047, 4.076, 21.997], [10.046, 1.355, 21.804], [6.548, 7.852, 23.383], [10.046, 7.853, 23.384], [0.99, 10.238, 19.817], [3.057, 3.58, 16.334], [6.05, 7.812, 13.042], [6.069, 6.705, 15.385], [8.531, 6.349, 17.16], [10.662, 7.657, 19.122], [9.007, 5.184, 14.669], [2.051, 6.184, 13.801], [8.72, 5.196, 12.733], [8.673, 1.238, 11.46], [6.885, 3.9, 15.844], [4.994, 2.639, 19.598], [9.878, 2.795, 19.596], [0.704, 8.274, 14.814], [8.431, 0.486, 19.825], [6.219, 8.386, 19.462], [1.403, 8.227, 11.818], [5.369, 0.228, 15.048], [7.514, 7.841, 16.286], [4.837, 0.987, 12.236], [8.251, 8.487, 19.385], [3.169, 7.847, 15.679]]}, "run_times": ["melt and quench of 2 cells with the learned potential PET-MAD, 64 runs (166 atoms): 2,729 to 7,114 s each on 4 vCPUs (AMD EPYC, Intel Xeon).", "r²SCAN relaxation, 127 runs (166 atoms): 375 to 3,554 s each on 16 vCPUs (AMD EPYC, Intel Xeon).", "HSE06 single point, 3 runs (166 atoms): 745 to 1,917 s each on 16 vCPUs (AMD EPYC, Intel Xeon)."]}